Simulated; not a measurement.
{"formula": "Cu2ZnF8", "space_group": "P4/mcc", "property": "electric field gradients and quadrupole couplings", "method": {"name": "r²SCAN", "program": "dft", "known_error": "In our tests on 74 crystals, 83 quadrupole couplings of various elements lay typically 10% from the measured ones, and within 25% four times in five, though small ones can be far off."}, "notes": ["The gradients are for atoms at rest. Vzz is the tensor's principal value of largest size. A coupling is the size of eQVzz/h, for the isotope's tabulated quadrupole moment Q (Stone, IAEA, INDC(NDS)-0833, 2021).", "The remaining notes are on the crystal's structure and ground state.", "In our tests on oxides and fluorides of Cu or Ag that is beyond divalent, the gap in r²SCAN was typically 45 to 65% narrower than HSE06's, which may itself be too wide."], "values": {"sites": {"Zn": {"Vzz_1e21_V_per_m2": 0.69, "asymmetry": 0.0, "isotope": "67Zn", "quadrupole_coupling_size_MHz": 2.02, "highest_NQR_line_MHz": 0.607}, "Cu": {"Vzz_1e21_V_per_m2": -24.1, "asymmetry": 0.04, "Vzz_axis": "at right angles to c", "isotope": "63Cu", "quadrupole_coupling_size_MHz": 128, "highest_NQR_line_MHz": 64.0}, "F": {"Vzz_1e21_V_per_m2": 20.5, "asymmetry": 0.28}}}, "structure": {"cell": {"a": 5.22, "c": 9.495}, "sites": [["Zn", "2a", 0, 0, 0.25], ["Cu", "4e", 0, 0.5, 0], ["F", "16n", 0.1532, 0.3113, 0.1286]], "relaxed_in": "r²SCAN", "starting_structure": "a guess, made by putting other elements into a known structure and scaling its cell"}, "ground_state": {"method": "r²SCAN", "program": "dft", "energy_above_hull_meV_per_atom": 125, "magnetic_order": "none"}, "notes_on_the_results": {"notes": ["Among the atoms of Cu, Vzz lies along 4 different directions.", "By Löwdin's projections, Cu's d orbitals hold 8.96 electrons, and dxy + dx²−y² − (dxz + dyz)/2 − dz² is −0.91, with z along the axis of Vzz. These counts move charge from anions to cations, so they compare only between sites with like neighbours, and to about 0.03 electron. A positive imbalance makes Vzz more positive, but uneven p orbitals, which aren't counted, often outweigh it.", "The remaining notes are on the crystal's structure and ground state.", "Another structure of this formula, one built by analogy with a form of ZnAu₂F₈, in space group P2_1/c, lies 31 meV per atom below the crystal."]}, "run_times": {"this_property": ["r²SCAN single point with electric field gradients (22 atoms, 150 k-points): 18 s on 4 vCPUs (AMD EPYC).", "r²SCAN single point (22 atoms, 150 k-points): 22 s on 4 vCPUs (AMD EPYC).", "Together these used 2.7 vCPU-minutes."]}}